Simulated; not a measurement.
{"formula": "C6H4O2NCl", "space_group": "P-1", "property": "effective masses", "method": {"name": "r²SCAN+rVV10 without spin–orbit coupling or phonons, as the bare bands' conductivity masses, averaged over each edge's carriers at 300 K", "program": "The DFT code and BoltzTraP2 26.3.1"}, "notes": ["A carrier's mass is the harmonic mean over directions.", "The distance to the next band is the least at one k-point, among the states within 0.1 eV of the edge.", "A density-of-states mass gives the effective density of states at 300 K, and can lie under the conductivity mass where a band isn't parabolic.", "Coordinates of k are in the reciprocal axes of the conventional cell.", "The remaining notes are on the crystal's structure and ground state.", "In a crystal of molecules, the gap in r²SCAN+rVV10 was typically 35 to 45% narrower than by G₀W₀ in our tests."], "caution": "Some of these results are doubtful; see the notes after them.", "values": {"electron_mass_mₑ": 2.4, "electron_masses_by_direction_mₑ": {"at 32° from [011]": 1.2, "at 16° from [01−1]": 3.0, "at 4° from a": 13}, "electron_density_of_states_mass_mₑ": 3.0, "effective_density_of_conduction_states_at_300_K_per_cm3": 1.3e+20, "conduction_bottom_at": "zone-boundary point k = (0.5, −0.5, 0)", "distance_to_the_next_conduction_band_eV": 0.05, "hole_mass_mₑ": 7.4, "hole_masses_by_direction_mₑ": {"at 10° from a": 4.0, "at 10° from the normal to the ac plane": 9.3, "at 3° from the normal to the ab plane": 21}, "hole_density_of_states_mass_mₑ": 6.4, "effective_density_of_valence_states_at_300_K_per_cm3": 4.1e+20, "valence_top_at": "zone-boundary point k = (0, 0.5, 0)", "distance_to_the_next_valence_band_eV": 0.02}, "structure": {"cell": {"a": 3.675, "b": 5.708, "c": 14.505, "alpha": 88.98, "beta": 91.83, "gamma": 102.46}, "sites": [["C", "2i", 0.0531, 0.3194, 0.3955], ["C", "2i", 0.0787, 0.1802, 0.3122], ["C", "2i", 0.104, 0.918, 0.1612], ["C", "2i", 0.0988, 0.0608, 0.694], ["C", "2i", 0.2783, 0.2904, 0.2371], ["C", "2i", 0.2905, 0.1574, 0.1589], ["H", "2i", 0.1946, 0.6842, 0.4903], ["H", "2i", 0.259, 0.1532, 0.6377], ["H", "2i", 0.4242, 0.4768, 0.24], ["H", "2i", 0.44, 0.2343, 0.0988], ["O", "2i", 0.1823, 0.7931, 0.5441], ["O", "2i", 0.2385, 0.5255, 0.4057], ["N", "2i", 0.0852, 0.1912, 0.7687], ["Cl", "2i", 0.1189, 0.7414, 0.0654]], "relaxed_in": "r²SCAN+rVV10", "starting_structure": "a measured one from the Crystallography Open Database"}, "ground_state": {"method": "r²SCAN+rVV10", "program": "dft", "energy_above_hull_meV_per_atom": 268, "magnetic_order": "none"}, "notes_on_the_results": {"on_the_method": {"known_error": "We have no test on crystals of molecules or on bands as narrow as its holes', whose masses depend strongly on the functional, and whose real carriers often hop as small polarons."}}, "run_times": {"this_property": ["r²SCAN+rVV10 single point with band energies, 5 runs (28 atoms, 30 k-points): from 10 s (bands at 100 k-points) to 21 s (bands at 308 k-points) on 16 vCPUs (AMD EPYC), summing to 82 s.", "BoltzTraP2, band interpolation and Boltzmann transport (28 atoms, 6 bands, 640 irreducible k-points): 7 s on 4 vCPUs (AMD EPYC).", "Together these used 22 vCPU-minutes."]}}